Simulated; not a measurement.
{"formula": "LaPd2PtP", "space_group": "P4/nmm", "property": "Bader charges", "method": {"name": "r²SCAN, with Bader's analysis of the density", "program": "our DFT code", "known_error": "In our tests on over 100 crystals, our DFT code's and VASP's mean charges of an element differed by 0.01 e in the median, and by about 0.3 e at most, in perchlorates, where our DFT code's match a calculation with all the electrons."}, "notes": ["A Bader charge is not an oxidation state: in a salt it's usually smaller, and in an alloy it also counts how the atoms share the space.", "Our own script averages the atoms' charges, and gives any maximum of the density on a bond between two like atoms of a non-metal or metalloid to those atoms.", "Electrons between the atoms, as in an electride, count as an atom's unless the density has a maximum there.", "The values leave out spin–orbit coupling."], "structure": {"origin_choice": 2, "cell": {"a": 5.804, "c": 5.505}, "sites": [["La", "2a", 0.75, 0.25, 0], ["Pd", "4e", 0, 0, 0.5], ["Pt", "2c", 0.25, 0.25, 0.1485], ["P", "2c", 0.25, 0.25, 0.7272]], "relaxed_in": "r²SCAN", "starting_structure": "a calculated one, made by putting other elements into a structure from the Materials Project or the Crystallography Open Database and relaxing it with the learned potential PET-OMat"}, "values": {"mean_charges_e": {"La": 1.72, "Pd": -0.25, "Pt": -0.88, "P": -0.34}, "mean_basin_volumes_Å3": {"La": 19.8, "Pd": 18.0, "Pt": 21.4, "P": 15.4}}, "ground_state": {"method": "r²SCAN", "program": "our DFT code", "energy_above_hull_meV_per_atom": 0, "magnetic_order": "none"}, "run_times": {"this_property": ["Our DFT code, r²SCAN single point with Bader charges (10 atoms, 490 k-points): 27 s on 4 vCPUs (AMD EPYC)."]}}